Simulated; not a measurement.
{"formula": "AgIrBr6", "space_group": "C2/m", "property": "Bader charges", "method": {"name": "r²SCAN+rVV10, with Bader's analysis of the density", "program": "our DFT code", "known_error": "In our tests on over 100 crystals, our DFT code's and VASP's mean charges of an element differed by 0.01 e in the median, and by about 0.3 e at most, in perchlorates, where our DFT code's match a calculation with all the electrons."}, "notes": ["Sites are numbered by element in the order of the structure's list, and are given only where an element's atoms differ by 0.05 e or more.", "A Bader charge is not an oxidation state: in a salt it's usually smaller, and in an alloy it also counts how the atoms share the space.", "Our own script averages the atoms' charges, and gives any maximum of the density on a bond between two like atoms of a non-metal or metalloid to those atoms.", "Electrons between the atoms, as in an electride, count as an atom's unless the density has a maximum there.", "The values leave out spin–orbit coupling."], "caution": "The crystal's structure or ground state is in some doubt; see the notes after the results.", "structure": {"cell": {"a": 8.328, "b": 8.619, "c": 6.879, "beta": 106.56}, "sites": [["Ag", "2a", 0, 0, 0], ["Ir", "2c", 0, 0, 0.5], ["Br", "4i", 0.2795, 0, 0.4469], ["Br", "8j", 0.0933, 0.1974, 0.7737]], "relaxed_in": "r²SCAN+rVV10", "starting_structure": "a calculated one from the Alexandria database"}, "values": {"mean_charges_e": {"Ag": 0.64, "Ir": 0.76, "Br": -0.23}, "charges_of_unlike_sites_e": {"Br1": -0.27, "Br2": -0.22}, "mean_basin_volumes_Å3": {"Ag": 19.5, "Ir": 15.9, "Br": 31.5}}, "ground_state": {"method": "r²SCAN+rVV10", "program": "our DFT code", "energy_above_hull_meV_per_atom": 69, "magnetic_order": "none"}, "notes_on_the_results": {"notes": ["The basins leave out 5% of the cell, where the density is under 0.001 electrons per bohr³.", "The remaining notes are on the crystal's structure and ground state.", "In our runs, under 1% of the halogen-rich crystals that began from a measured structure were metals without moments. So the real crystal may distort, split its valences or take moments, and have a gap, though HSE06 seldom opened one in such a metal's own structure.", "Spin–orbit coupling takes the ground state's density of states at the Fermi level from 0.51 to 0.30 per eV per atom. So large a change may come from a sharp peak, and is then unreliable."]}, "run_times": {"this_property": ["Our DFT code, r²SCAN+rVV10 single point with Bader charges (8 atoms, 360 k-points): 13 s on 16 vCPUs (Intel Xeon)."]}}